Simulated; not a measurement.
{"title": "On bare monoclinic HfO₂(-111), one Hf atom takes 1 OCH₃", "sort": "removal by an acid", "process": "A model of a step in thermal atomic layer etching. Materials and reagents are varied systematically, so this pair needn't be a known or workable etch.", "surface": "bare monoclinic HfO₂(-111). The reacting atom is one of the top Hf atoms, chosen for its low coordination. It starts with 6 O as neighbours.", "notation": "Each energy is that of its equation's right side less the left, so it's negative where energy is released. What isn't in square brackets is a gas.", "series": [{"series": "On oxides, a metal atom takes 1 OCH₃", "what_changes": "the surface", "here": "bare monoclinic HfO₂(-111)"}, {"series": "On bare monoclinic HfO₂(-111), one Hf atom takes 1 of an anionic ligand", "what_changes": "the ligand", "here": "OCH₃"}, {"series": "On bare monoclinic HfO₂(-111), one Hf atom takes one OCH₃ after another", "what_changes": "their number", "here": 1}], "method": {"slab": "The slab was cut from the bulk crystal, with 3 trilayers, of which the lowest is held. Its back is bare and relaxed. For this record DFT relaxed all but the 36 held atoms of the slab's 108 (Hf₃₆O₇₂), in a periodic cell of 11.87 by 12.09 Å at 114° (1.31 nm²) that is 27.5 Å high.", "dft": "Plane-wave PAW DFT in our DFT code, with a cutoff of 570 eV (around which the plane waves fade out), the Γ point alone, Gaussian smearing of 0.02 eV and a dipole correction. Each gas is one molecule in a box, at the same cutoff. Structures were converged on r²SCAN+rVV10's own forces, to 0.03 eV/Å unless a doubt says otherwise, by our optimiser, in which a learned potential only chooses the next point. Each energy is then a single point with a search for lower electronic states, magnetic ones included. The values in HSE06-D3(BJ), rev-vdW-DF2, RPBE and ωB97M-V are such single points on r²SCAN+rVV10's structures, and not those methods' own minima or saddles. RPBE has no dispersion term, so can put a state that dispersion binds, as it does a large adsorbed molecule, far too high. VASP 6.6.1 repeated r²SCAN+rVV10's single points, with its own PAW datasets and a cutoff of 600 eV.", "search": "Each changed surface was searched with the potential PET-MAD-S 1.6, learned from r²SCAN without spin, with D3(BJ) added, in 480 relaxations from random starts, short hot dynamics, ligands placed anew, hops of anions and hops of protons. Only forms in which every ligand is whole and bonded to the reacting atom, and no other metal atom has moved by over 1.6 Å, were counted. Those counts include a deeper search, from new starts and with more moves of anions, for the surface with 1 OCH₃ on its Hf atom and 1 H on its O atoms. Molecules' shapes and spins were searched with the learned potential OrbMol-v2. DFT relaxed the lowest one or few of each, and its own lowest is given. A lower form may exist."}, "known_errors": ["This sort missed our check against whether acetylacetone etches oxide powders continuously, a little or not at all, which tests only an order. Over 9 cases, the energy of an atom's whole removal from one flat face in r²SCAN+rVV10 put 7 of 20 like pairs (35%) in the measured order, where the mark was 75% and chance gives 50%. So these energies alone don't tell which oxides an acid etches. No other acid was tested. Split afterwards, 4 of 6 pairs of one valence were right, but only 3 of the other 14. The likely reason is that these energies lack the entropy of the gas that is used up, and so favour a metal that takes more ligands.", "A search with twice the effort and another seed led DFT to a form of one of the changed surfaces over 0.1 eV lower in 11 of 46 repeated cases (by up to 1.33 eV). Those repeats were made without any deeper search. On halides, slabs with 1.5 to 2.1 times the atoms changed 12 cases' energies by 0.076 eV on average (2.1% of their mean size), and by at most 0.22. VASP, on the same structures and where it found the same total moments, changed 26 cases' energies by 0.035 eV on average (1.3% of their mean size), and by at most 0.18. A finer k-mesh changed 24 cases' energies by 0.007 eV on average (0.2% of their mean size), and by at most 0.08.", "With two or more ligands on the atom, one search alone can miss a far lower form. ", "Molecules and crystals passed our check of the changes between like cases, against measured or tabulated enthalpies, which include the vibrations that these energies lack. r²SCAN+rVV10's mean errors, with their shares of the enthalpies' mean size, were 0.17 eV (5%) for 19 sublimations of halides, 0.10 eV (9%) for 13 gaseous dimers and adducts, 0.31 eV (33%) for 9 gas reactions that each exchange two to four F for Cl (half of it from InF₃ alone) and 0.33 eV (35%) for 4 reactions that form gaseous acetylacetonates. In the first two groups its values mostly lie above the enthalpies. On r²SCAN+rVV10's structures the four shares were 4, 8, 50 and 52% in HSE06-D3(BJ); 11, 10, 39 and 46% in rev-vdW-DF2; 43, 42, 41 and 53% in RPBE; 4, 5, 35 and 24% in ωB97M-V.", "Energies are electronic ones, extrapolated to no smearing, with no zero-point, thermal or entropy terms and no spin–orbit coupling. They hold for this slab and coverage, and the slab's size wasn't varied for this case.", "These are differences between minima. No barrier was calculated, nor any decomposition of the ligands, and each gas is the one written molecule, though some would condense or form larger ones."], "values": [{"quantity": "energy to take up the last ligand from its acid", "definition": "[the starting surface] + CH₃OH → [the surface with 1 OCH₃ on its Hf atom and 1 H on its O atoms]", "eV": {"r²SCAN+rVV10": -1.84, "HSE06-D3(BJ)": -1.72, "rev-vdW-DF2": -1.6, "RPBE": -0.7, "ωB97M-V": -1.94, "r²SCAN+rVV10 in VASP": -1.87}, "agreement": "The 4 methods with dispersion agree on the sign, and span 0.34 eV, or 18% of r²SCAN+rVV10's value. RPBE, without dispersion, has the same sign as r²SCAN+rVV10."}], "notes": ["With 1 OCH₃, a ligand is mainly bonded to a neighbouring Hf atom."], "states": {"about": "All of these are r²SCAN+rVV10's, unless a key names another method. An atom's number is its place in the cell, and a bonded neighbour is any atom within about 1.3 times the sum of the covalent radii. A slab's gap and edges are those of the whole thin slab at its k-points, surface states and underside included, so they aren't the material's own. The dipole is the whole cell's, and is positive where its positive end is on top. Numbers differ from state to state. Positions are those of the reacting atom, its ligands and their bonded neighbours, or of the atoms around a vacancy, with the vacuum along +z.", "each": [{"state": "the starting surface", "formula": "Hf₃₆O₇₂", "bonded_neighbours_Å": {"Hf99": "O106 1.97, O75 1.99, O96 2.11, O78 2.24, O102 2.26, O105 2.26"}, "bonds_that_tie_it_to_the_surface_Å": {"Hf99": [1.97, 1.99, 2.11, 2.24, 2.26, 2.26]}, "bader_charges_e": {"Hf99": 2.69}, "gap_eV": {"r²SCAN+rVV10": 4.56, "HSE06-D3(BJ)": 5.67}, "band_edges_from_the_vacuum_eV": {"r²SCAN+rVV10": {"highest_filled": -6.86, "lowest_empty": -2.3}, "HSE06-D3(BJ)": {"highest_filled": -7.54, "lowest_empty": -1.87}}, "dipole_e_Å": 0.0, "positions_Å": "O75 -0.26 2.71 12.28; O78 -3.05 3.57 12.62; O96 0.09 5.15 13.83; Hf99 -1.19 3.47 13.87; O102 -2.40 1.60 14.22; O105 -2.34 5.36 14.33; O106 0.33 2.60 14.77"}, {"state": "the surface with 1 OCH₃ on its Hf atom and 1 H on its O atoms", "formula": "Hf₃₆CH₄O₇₃", "other_starts_relaxed_by_dft_lie_higher_by_eV": [0.03, 0.05, 0.1], "bonded_neighbours_Å": {"Hf99": "O75 2.03, O78 2.08, O96 2.16, O106 2.17, O105 2.18, O102 2.19, O109 2.63", "H114": "O106 0.96"}, "bonds_that_tie_it_to_the_surface_Å": {"Hf99": [2.03, 2.08, 2.16, 2.17, 2.18, 2.19]}, "ligands'_bonds_to_metal_atoms_Å": ["OCH₃: O109–Hf84 2.46, O109–Hf89 2.13, O109–Hf99 2.63"], "rise_from_its_starting_place_Å": -0.01, "bader_charges_e": {"Hf99": 2.74, "O109": -1.27, "sum over the ligands": -0.71}, "gap_eV": {"r²SCAN+rVV10": 4.54, "HSE06-D3(BJ)": 5.59}, "band_edges_from_the_vacuum_eV": {"r²SCAN+rVV10": {"highest_filled": -6.38, "lowest_empty": -1.84}, "HSE06-D3(BJ)": {"highest_filled": -7.05, "lowest_empty": -1.47}}, "dipole_e_Å": 0.35, "positions_Å": "O75 -0.24 2.72 12.34; O78 -2.95 3.57 12.56; Hf84 -4.19 5.41 13.41; Hf89 -4.24 2.09 13.42; O96 0.12 5.12 13.84; Hf99 -1.32 3.52 13.86; O102 -2.20 1.53 14.16; O105 -2.25 5.46 14.28; O106 0.36 2.62 14.89; O109 -3.73 3.52 14.92; C110 -4.10 3.58 16.28; H111 -3.77 2.68 16.81; H112 -3.63 4.46 16.74; H113 -5.18 3.68 16.39; H114 0.13 1.89 15.47"}, {"state": "CH₃OH", "formula": "CH₄O", "bonded_neighbours_Å": {"H1": "O2 0.96"}, "bader_charges_e": {"H1": 0.56, "O2": -1.11}}]}, "run_times": ["r²SCAN+rVV10 relaxation in our DFT code, with the learned potential PET-MAD choosing the steps, 5 runs (108 to 114 atoms): 40 to 131 s each on 16 vCPUs (AMD EPYC, Intel Xeon).", "r²SCAN+rVV10 single point in our DFT code, with a search for lower electronic states, 5 runs (108 to 114 atoms): 88 to 303 s each on 16 vCPUs (AMD EPYC).", "search for low forms with the learned potential PET-MAD and D3(BJ), 3 runs (111 to 114 atoms): 1,145 to 3,042 s each on 16 vCPUs (AMD EPYC, Intel Xeon).", "search for low forms with the learned potential PET-MAD and D3(BJ), 2 runs (108 to 111 atoms): 1,807 to 2,414 s each on 32 vCPUs (AMD EPYC).", "rev-vdW-DF2 single point in our DFT code, with a search for lower electronic states, 2 runs (108 to 114 atoms): 42 to 191 s each on 16 vCPUs (AMD EPYC, Intel Xeon).", "RPBE single point in our DFT code, with a search for lower electronic states, 2 runs (108 to 114 atoms): 43 to 53 s each on 16 vCPUs (AMD EPYC).", "HSE06-D3(BJ) single point in our DFT code, with a search for lower electronic states, 2 runs (108 to 114 atoms): 19 to 20 s each on one H200.", "ωB97M-V single point in our DFT code, with a search for lower electronic states, 2 runs (108 to 114 atoms): 45 to 53 s each on one H200.", "search for a molecule's low forms with the learned potential OrbMol-v2 (6 atoms): 9 s on 8 vCPUs (Intel Xeon).", "r²SCAN+rVV10 relaxation of a molecule in our DFT code, with the learned potential OrbMol-v2 choosing the steps (6 atoms): 14 s on 16 vCPUs (AMD EPYC).", "r²SCAN+rVV10 single point of a molecule in our DFT code, with a search for lower electronic states (6 atoms): 38 s on 8 vCPUs (AMD EPYC).", "rev-vdW-DF2 single point of a molecule in our DFT code, with a search for lower electronic states (6 atoms): 20 s on 8 vCPUs (AMD EPYC).", "RPBE single point of a molecule in our DFT code, with a search for lower electronic states (6 atoms): 15 s on 8 vCPUs (AMD EPYC).", "HSE06-D3(BJ) single point of a molecule in our DFT code, with a search for lower electronic states (6 atoms): 24 s on 8 vCPUs (AMD EPYC).", "ωB97M-V single point of a molecule in our DFT code, with a search for lower electronic states (6 atoms): 80 s on 8 vCPUs (AMD EPYC)."]}